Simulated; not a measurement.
{"formula": "C8H6FNO", "space_group": "P2_1", "property": "effective masses", "method": {"name": "r²SCAN+rVV10 without spin–orbit coupling or phonons, as the bare bands' conductivity masses, averaged over each edge's carriers at 300 K", "program": "The DFT code and BoltzTraP2 26.3.1"}, "notes": ["A carrier's mass is the harmonic mean over directions.", "The distance to the next band is the least at one k-point, among the states within 0.1 eV of the edge.", "Values are capped at 50 mₑ. A heavier mass is only rough, and the interpolation's noise can make it far too light.", "Coordinates of k are in the reciprocal axes of the conventional cell.", "The remaining notes are on the crystal's structure and ground state.", "In a crystal of molecules, the gap in r²SCAN+rVV10 was typically 35 to 45% narrower than by G₀W₀ in our tests."], "values": {"electron_mass_mₑ": 4.9, "electron_masses_by_direction_mₑ": {"at 7° from a": 3.0, "along b": 4.3, "at 7° from the normal to the ab plane": 28}, "electron_density_of_states_mass_mₑ": 4.9, "effective_density_of_conduction_states_at_300_K_per_cm3": 2.7e+20, "conduction_bottom_at": "Γ", "distance_to_the_next_conduction_band_eV": 0.03, "hole_mass_mₑ": 3.0, "hole_masses_by_direction_mₑ": {"along a": 1.1, "along b": 20, "normal to the ab plane": "over 50"}, "hole_density_of_states_mass_mₑ": 5.4, "effective_density_of_valence_states_at_300_K_per_cm3": 3.1e+20, "valence_top_at": "zone-boundary point k = (0.5, 0, −0.5)", "distance_to_the_next_valence_band_eV": 0.0}, "structure": {"cell": {"a": 4.287, "b": 7.026, "c": 10.886, "beta": 95.49}, "sites": [["C", "2a", 0.0139, 0, 0.329], ["C", "2a", 0.0714, 0.7978, 0.7844], ["C", "2a", 0.1189, 0.6791, 0.6847], ["C", "2a", 0.1115, 0.2367, 0.1251], ["C", "2a", 0.2029, 0.9394, 0.2393], ["C", "2a", 0.2409, 0.9806, 0.7672], ["C", "2a", 0.2456, 0.0573, 0.1407], ["C", "2a", 0.3989, 0.9461, 0.6499], ["H", "2a", 0.0258, 0.4102, 0.593], ["H", "2a", 0.0819, 0.1019, 0.752], ["H", "2a", 0.1533, 0.3229, 0.0457], ["H", "2a", 0.3224, 0.8037, 0.2484], ["H", "2a", 0.3898, 0.7074, 0.5313], ["H", "2a", 0.4137, 1.0179, 0.8434], ["O", "2a", 0.4262, 0.5563, 0.3985], ["N", "2a", 0.3127, 0.7708, 0.6073], ["F", "2a", 0.433, 0.9946, 0.0554]], "relaxed_in": "r²SCAN+rVV10", "starting_structure": "a measured one from the Crystallography Open Database"}, "ground_state": {"method": "r²SCAN+rVV10", "program": "dft", "energy_above_hull_meV_per_atom": 248, "magnetic_order": "none"}, "notes_on_the_results": {"notes": ["Holes, whose edge lies at the zone-boundary point k = (0.5, 0, −0.5): 1.06 mₑ along a, 20.0 along b and 200 normal to the ab plane, with a harmonic mean of 3.00. Their density-of-states mass, with all bands and valleys, is 5.36 mₑ. At the edge's own wavevector, the next band lies 0.06 eV lower. Among the states within 0.1 eV of the edge, that vertical distance falls to zero.", "The remaining notes are on the crystal's structure and ground state.", "Its volume ends 6% smaller than in the measured structure from which it began. The calculation leaves out thermal and zero-point expansion."], "on_the_method": {"known_error": "We have no test on crystals of molecules or on bands as narrow as its electrons' and holes', whose masses depend strongly on the functional, and whose real carriers often hop as small polarons."}}, "run_times": {"this_property": ["r²SCAN+rVV10 single point with band energies, 5 runs (34 atoms, 36 k-points): from 11 s (bands at 55 k-points) to 36 s (bands at 320 k-points) on 16 vCPUs, summing to 2.1 min.", "BoltzTraP2, band interpolation and Boltzmann transport (34 atoms, 5 bands, 560 irreducible k-points): 6 s on 4 vCPUs (AMD EPYC).", "Together these used 33 vCPU-minutes."]}}